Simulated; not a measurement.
{"material": "an amorphous solid of 50.0% Se, 50.0% Te by atoms", "nominal_atomic_percent": {"Se": 50.0, "Te": 50.0}, "how_its_cells_were_made": "A learned potential (a NEP) cooled 6 melts of about 100 atoms (starting temperature 1200 K) at 0.7 K/ps, under 0.3 GPa, and another, PET-MAD, annealed them. VASP, in r²SCAN+rVV10 without spin, then relaxed each glass's atoms and volume at 0 K. The melts were cooled under a load, which was chosen to bring six trial glasses near their measured densities. So fast a quench leaves more disorder than a real glass has, and the composition may really crystallise or unmix.", "cells": 6, "density": {"method": "The volume that VASP's r²SCAN+rVV10 gave after the learned potential's quench.", "known_error": "It was about 4% under the measured density in 32 chalcogenide glasses and films.", "g_per_cm3": 5.15}, "thermal_conductivity": {"method": "Calculated by the harmonic theory of Allen and Feldman, in r²SCAN+rVV10 without spin, by our plane-wave PAW DFT code. That relaxed each cell's atoms again at its volume, to 0.003 eV/Å, and found its force constants by perturbation theory, at 300 eV and Γ. They were interpolated to 4×4×4 wavevectors. The long-ranged forces of the Born charges are left out in every cell, and the levels there are smeared by 0.05 eV. A mode's diffusivity sums its couplings to the others by the heat flux, and we gave that sum's delta function a Gaussian's standard deviation of 0.28 to 0.29 meV, which is four spacings of the lower half of the modes. The modes have Bose–Einstein statistics, and the structure is frozen at every temperature. Anharmonicity, the long free paths of sound waves, any electrons' heat and a film's interfaces are left out.", "known_error": "It usually reads low, and it failed its check on changes. For about 35 chalcogenide glasses and films at room temperature, it gave a median of about 0.75 of the measured value, and 0.6 to 1.15 for eight in ten. Most bulk selenides read about 0.7, as did Ge₂Sb₂Te₅, the best-measured film, while one laboratory's films and two Te-rich glasses mostly read high. It followed the changes among bulk Ge–Ga–Se glasses, but among like tellurides it did worse than assuming none. Other temperatures are unchecked, and many such glasses soften or crystallise below 600 K.", "numerical_tests": "In tests on about ten chalcogenide cells, another k-point moved the value at 300 K by up to 4%, and the recommended 500 eV by about 1% at most. Leaving out the Born charges' forces lowered it by 2 to 6%. VASP's force constants, with our own sum, gave 7% more in one cell. Twice the atoms moved GeSe₂'s by −1 ± 3%.", "cautions": ["Some of these results are doubtful; see the notes after them."], "at_300_k_w_per_m_k": 0.142, "its_standard_error_over_the_cells": 0.004, "by_cell_at_300_k_w_per_m_k": {"1": 0.14, "2": 0.136, "3": 0.144, "4": 0.144, "5": 0.132, "6": 0.159}, "thermal_diffusivity_at_300_k_mm2_per_s": 0.118, "by_temperature_w_per_m_k": {"100 K": 0.135, "150 K": 0.139, "200 K": 0.141, "250 K": 0.142, "300 K": 0.142, "400 K": 0.143, "500 K": 0.143, "600 K": 0.143}, "notes_on_the_results": {"cautions": ["In cells 3 and 5, some interpolated modes away from Γ are imaginary, and are left out.", "Cell 1: Its response to a field was very uneven, or off by over 10% by the program's estimate, so it was run again without the field.", "Cell 4: Its response to a field was very uneven, or off by over 10% by the program's estimate, so it was run again without the field."]}}, "minimum_thermal_conductivity": {"method": "Cahill and Pohl's formula, for comparison, with the speeds of sound from Voigt's averages of VASP's r²SCAN+rVV10 elastic constants. For those a learned potential proposed how the ions follow a strain.", "known_error": "It reads high. For about 35 chalcogenides, the value at 300 K was a median 1.3 times the measured one, and 1.1 to 2.1 for eight in ten. Such cells' Young's moduli average about 14% under the measured ones, so the speeds are probably a little low.", "longitudinal_and_transverse_speeds_km_per_s": [2.08, 1.1], "at_300_k_w_per_m_k": 0.23, "at_high_temperature_w_per_m_k": 0.23}, "thermodynamics": {"method": "Our harmonic sums over the same r²SCAN+rVV10 modes of our DFT code, at constant volume.", "known_error": "They weren't checked against measurements. They leave out anharmonicity, expansion, the glass transition and the configurational entropy.", "heat_capacity_j_per_g_k": {"100 K": 0.195, "150 K": 0.217, "200 K": 0.227, "250 K": 0.232, "300 K": 0.235, "400 K": 0.238, "500 K": 0.239, "600 K": 0.24}, "vibrational_entropy_at_300_k_j_per_k_and_mole_of_atoms": 48.6, "zero_point_energy_mev_per_atom": 19.4}, "vibrations": {"method": "Our sums over the same harmonic r²SCAN+rVV10 modes and Allen–Feldman diffusivities of our DFT code, with the cells pooled. A participation ratio is 1 where all atoms share a mode's energy equally.", "known_error": "They weren't checked against measurements. In four cells of various glasses, VASP's wavenumbers agreed within about 5 cm⁻¹ (root mean square). So small a cell describes the lowest band poorly, and overstates a localised mode's participation ratio.", "columns": ["per cent of the modes", "their mean diffusivity in mm²/s", "per cent of the conductivity at 300 K", "their mean participation ratio at Γ"], "by_wavenumber_per_cm": {"0 to 20": [4.3, 0.428, 16.1, 0.45], "20 to 40": [12.8, 0.254, 28.4, 0.5], "40 to 60": [14.9, 0.18, 23.2, 0.48], "60 to 80": [13.8, 0.127, 15.1, 0.44], "80 to 100": [12.0, 0.088, 9.1, 0.36], "100 to 120": [8.5, 0.055, 4.0, 0.25], "120 to 140": [5.1, 0.028, 1.2, 0.12], "140 to 160": [4.6, 0.018, 0.7, 0.09], "160 to 180": [4.9, 0.016, 0.6, 0.08], "180 to 200": [6.1, 0.013, 0.7, 0.09], "200 to 220": [6.5, 0.013, 0.7, 0.09], "220 to 240": [3.9, 0.005, 0.2, 0.05], "240 to 260": [1.9, 0.002, 0.0, 0.03], "260 to 280": [0.6, 0.0, 0.0, 0.02]}}, "run_times": ["melt and quench on a learned NEP in LAMMPS, and an anneal on PET-MAD-S 1.6, 6 runs (100 atoms): 775 to 1,145 s each on 4 vCPUs (AMD EPYC).", "r²SCAN+rVV10 relaxation, perturbation theory with a field and Allen–Feldman sums in our DFT code, 2 runs (100 atoms): 2,884 to 3,323 s each on 16 vCPUs (AMD EPYC).", "r²SCAN+rVV10 relaxation, perturbation theory and Allen–Feldman sums in our DFT code, 6 runs (100 atoms): 2,647 to 3,458 s each on 16 vCPUs (AMD EPYC)."]}